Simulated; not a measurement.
{"formula": "MoIBr3", "space_group": "C2/m", "property": "magnetic ordering temperature, exchange couplings and magnons", "method": {"name": "r²SCAN linear response, with a classical Monte Carlo", "program": "The DFT code and UppASD 6.0.2"}, "notes": ["These values belong to the calculated collinear order, which may well not be the real one, and another order would have others.", "The spins are turned slightly, with all the electrons free to relax, and the energy is mapped on E = −Σ J e·e over pairs of unit vectors, so a positive J favours parallel spins.", "The response leaves out the U with which the crystal was relaxed.", "The Curie–Weiss temperature is much rougher than an ordering temperature, and can have the wrong sign where couplings compete.", "A coupling's neighbours are the number of such pairs that an atom of its first site has, on average.", "The values leave out spin–orbit coupling.", "The remaining notes are on the crystal's structure and ground state.", "r²SCAN+U+rVV10 can choose the wrong magnetic order, or give one to a crystal that really has none."], "caution": "Some of these results are doubtful; see the notes after them.", "values": {"curie_temperature_K": 185, "mean_field_temperature_K": 242, "curie_weiss_temperature_K": 242, "model_keeps_the_order": true, "magnon_bandwidth_meV": 100, "spin_wave_stiffness_meV_Å2": 360, "exchange_stiffness_pJ_per_m": 1.9, "mean_spins_with_what_they_induce_μB": {"Mo": 2.0}, "chief_couplings": [{"pair": "Mo–Mo", "distance_Å": 3.8, "neighbours": 1, "J_meV": 14.2}, {"pair": "Mo–Mo", "distance_Å": 3.99, "neighbours": 1, "J_meV": 10.0}, {"pair": "Mo–Mo", "distance_Å": 6.12, "neighbours": 2, "J_meV": 4.3}, {"pair": "Mo–Mo", "distance_Å": 6.35, "neighbours": 2, "J_meV": 6.7}, {"pair": "Mo–Mo", "distance_Å": 7.25, "neighbours": 4, "J_meV": 2.5}, {"pair": "Mo–Mo", "distance_Å": 7.44, "neighbours": 4, "J_meV": 2.8}, {"pair": "Mo–Mo", "distance_Å": 7.78, "neighbours": 2, "J_meV": -4.1}]}, "structure": {"cell": {"a": 12.229, "b": 7.782, "c": 8.681, "beta": 133.07}, "sites": [["Mo", "4g", 0, 0.2439, 0], ["I", "4i", 0.2774, 0, 0.8056], ["Br", "4i", 0.2006, 0, 0.1724], ["Br", "8j", 0.0264, 0.2589, 0.3139]], "relaxed_in": "r²SCAN+U+rVV10 (U = 2.7 eV on Mo)", "starting_structure": "a calculated one, made by putting other elements into a structure from the Materials Project or the Crystallography Open Database and relaxing it with the learned potential PET-OMat"}, "ground_state": {"method": "r²SCAN+U+rVV10", "program": "dft", "energy_above_hull_meV_per_atom": 199, "magnetic_order": "ferromagnetic"}, "notes_on_the_results": {"notes": ["An oxide or a halide without a gap is often a false metal, whose couplings can be far from the real crystal's.", "In this calculation it is a metal.", "All of one atom's couplings add up to: Mo +62.6 meV. The model fades them out between 12 and 24 Å, and each sum is of the faded ones, though the chief couplings are given whole.", "In the model this order is stable against every small turn, so no spiral, canting or other order lies lower.", "The magnons are from linear spin-wave theory without anisotropy. Their stiffness is the geometric mean of three principal values that run from 190 to 580 meV Å². The higher magnons would be broadened by the electrons' spin flips.", "The response is on a k-mesh of 343 points, with a smearing of 0.1 eV.", "A metal's distant couplings converge slowly. In our test on 142 metals of up to 16 atoms, by the force theorem, a k-mesh 1.5 times as fine, with the couplings faded out by 36 Å, changed the mean-field temperature by a median 1%. It changed those stiffnesses and magnon speeds that we would give as values by a median 3%, and one in ten by over 14%, and it reversed the order's stability against small turns in 9 of the metals.", "The remaining notes are on the crystal's structure and ground state.", "A U works against bonds between atoms of Mo or W, and favours moments in their place. In this crystal, atoms of Mo or W have moments, and their polyhedra share edges or faces. Not all such neighbours really bond. But if these do, their moments, their couplings and the gap may be false, and a form with shorter bonds may be more stable.", "The crystal comes out as a metal with its U, which suits insulators: a U favours moments, and an order of charges or orbitals that would open a gap can be missed."]}, "run_times": {"this_property": ["r²SCAN single point (10 atoms, 45 k-points, spin-polarised, light settings): 25 s on 4 vCPUs (Intel Xeon).", "r²SCAN single point with exchange couplings (10 atoms, 7×7×7 k-mesh, spin-polarised): 6.1 min on 8 vCPUs (Intel Xeon).", "UppASD, classical Heisenberg Monte Carlo temperature scan with the model's ground state and spin waves (2 spins and 386 couplings per cell, supercells of some thousands of spins): 2.6 min on 2 vCPUs (AMD EPYC).", "Together these used 55 vCPU-minutes."]}}